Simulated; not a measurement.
{"film": "amorphous InGaZnO₄ of low density (5.53 g/cm³)", "defect": "an oxygen vacancy", "method": "Plane-wave PAW DFT in VASP 6.6.1, with the potentials In_d, Ga_d_GW, Zn, O and H, at 450 eV, in a periodic amorphous cell of about 72 metal atoms, made self-consistent at the one k-point (¼, ¼, ¼). Each run begins with a rough one in PBEsol, which in a charged cell gives a BRMIX warning, as it starts from neutral atoms. Every run is a single point at a structure that r²SCAN relaxed in our DFT code, in a cell that a learned potential had quenched. A defect's structure is a minimum from a search about one site. It needn't be the lowest there, nor its charge the stable one. The cell has one defect for about 100 O, and a uniform background cancels any charge. Its O are matched to the perfect film's by the least movement, which also names any vacant site, and a distance from the defect is from the nearest of that site and its H. r²SCAN and LAK are meta-GGAs, and HSE06 is a screened hybrid. A shift is a core electron's binding energy, as XPS sees it, less its element's mean in the perfect cell. An initial-state shift has no hole, and is that of the depth of r²SCAN's 1s level, for the metals too. A shift with the hole comes from the cost in total energy of taking an electron from one atom's O 1s, In 3d, Ga 2p or Zn 2p shell and out of the cell, while the valence electrons relax, without spin, and the atoms and the other core electrons are held. That cost less the 1s level's depth is set against its mean over eight O, or two atoms of that metal, drawn at random from the perfect cell, and the difference is added to the initial-state shift. A defect's cell is aligned with the perfect one on the levels of the half of the atoms that lie furthest from the defect. The atoms described are any hydroxyl's O, the nearest metal to any H on metal and, where electrons are trapped, the nearby metal or pair of metals whose spheres gain most s electrons in r²SCAN. Beside an H, those must also match the metals that hold the electrons in our DFT code. If that leaves no O or no metal, the most changed one is added, which is that within 4 Å whose 1s level the defect moves most, up or down. In, Ga and Zn count as bonded to O within 2.65, 2.35 and 2.5 Å, and to H within 2.45, 2.2 and 2.25, and H to O within 1.3.", "film's_making": "The film is modelled by 8 cubic, periodic and stoichiometric cells of 168 atoms, with no surface and no hydrogen of their own. A learned potential cooled each from a melt, at 10 K/ps from 1,900 to 700 K, in a swollen box that it then released, which left it less dense, with wider voids. r²SCAN relaxed the cells to zero pressure, though a cube keeps a shear stress of about 1 GPa, and aged them: it put a vacancy (neutral, and +2) or a proton at each O, or a hydride beside each metal atom, relaxed, undid that and relaxed again, and kept any form that was over 0.04 eV lower with no O–O or metal–metal bond. A wider search can still find lower ones. A sputtered or ALD film isn't made so, and its structure may differ.", "known_errors": "An initial-state shift can have the wrong sign beside a defect: in our first 450 or so defects, r²SCAN's hole added 0.4 to 1.0 eV at a hydroxyl, and took 0.3 to 1.0 eV from a metal with trapped electrons, 0.2 ± 0.1 from a hydride's metal and 0.1 ± 0.2 from an O beside a vacancy. Beside a charged defect that was alone, with no free carriers, the shifts would be roughly 0.2 eV higher for each positive charge and lower for each negative one, which can be 100% of them, and that isn't added. The few drawn atoms leave the zero of the shifts with a hole unsure by about 0.04 eV, or 8% of a shift of 0.5 eV. In five defects' cells, a cutoff of 600 eV or four k-points moved r²SCAN's shifts by at most 0.01 eV, or 2% of their mean size. Between gases, such shifts were within about 5% of those of PySCF with all electrons, though each metal had only two or three gases. No larger cell was tried, and no second code has repeated a film.", "lab_check": "Against hydroxyls' measured O 1s shifts in eight crystalline hydroxides and oxyhydroxides, r²SCAN's were 14% (0.16 eV) off on average, mostly too small, which passes our bar of 25%. LAK's and HSE06's were 12% off. In amorphous InGaZnO₄, ZnGa₂O₄ and ZnAl₂O₄, seven separations of O 1s from a metal's line, less the same in that metal's own oxide, were 92% (0.23 eV) off in r²SCAN, which misses that bar, though the sources themselves scatter by 0.1 to 0.3 eV. The shifts of metal–metal bonds in GaSe and InSe had the right sign and were 33% too small, but are too few for a test. No shift at a vacancy or a hydride was checked.", "series": "XPS shifts: oxygen vacancies in amorphous InGaZnO₄ of low density (5.53 g/cm³)", "cell": {"name": "cell 6, site 78", "atoms_with_no_defect": "In24 Ga24 Zn24 O96", "side_Å": 13.27, "film's_density_g/cm³": 5.53}, "charge": "0", "metals_about_the_vacant_site_in_the_perfect_film": "In2Ga2", "atoms_within_4_Å_of_the_defect_or_described_below,_by_their_numbers_in_this_cell,_xyz_in_Å": "the vacant site: 0.00 0.00 0.00; Ga 27: -1.71 -0.39 0.05; In 20: 0.60 -1.81 0.15; Ga 31: 1.51 1.25 1.41; O 151: -2.02 1.52 0.07; O 91: 1.52 -1.02 -1.76; In 14: 1.29 1.01 -2.04; O 125: 1.90 -0.61 1.74; O 159: 2.06 1.80 -0.21; O 114: -0.10 1.65 2.32; O 154: -0.29 -2.08 2.33; O 85: -2.77 -0.86 -1.44; O 156: -2.78 -1.02 1.45; O 120: -0.17 2.43 -2.25; Ga 38: -1.34 2.92 -0.98; O 158: -0.43 -3.59 -0.17; Ga 30: 1.02 -1.29 3.30; In 1: -1.82 2.81 1.81; O 113: 2.44 -3.08 -0.29", "about_this_form": ["In r²SCAN this form's highest filled level lies 0.3 to 0.7 eV under the conduction edge. "], "atoms": [{"line": "O 1s of atom 159", "is": "the most changed O within 4 Å", "neighbours_(and_how_many_O_each_metal_has)": "Ga at 1.80 Å (4 O), In at 2.13 Å (5 O), In at 2.20 Å (5 O)", "from_the_defect_Å": 2.74, "in_the_perfect_film": "Ga at 1.83 Å (5 O), In at 2.12 Å (6 O), In at 2.13 Å (5 O)", "moved_from_there_Å": 0.08, "initial-state_shift_in_r²SCAN_eV": 0.42, "of_which_the_change_from_the_perfect_film_eV": 0.49, "shift_with_the_hole_eV": {"r²SCAN": 0.28, "LAK": 0.33, "HSE06": 0.31}}, {"line": "Ga 2p of atom 27", "is": "a metal with a share of the trapped electrons", "neighbours": "O at 1.87, 1.90 and 1.93 Å; nearest metal In at 2.72 Å", "from_the_defect_Å": 1.76, "in_the_perfect_film": "O at 1.82, 1.86, 1.88 and 1.88 Å; nearest metal In at 3.15 Å", "moved_from_there_Å": 0.32, "s_electrons_gained_in_r²SCAN": 0.1, "initial-state_shift_in_r²SCAN_eV": -0.27, "of_which_the_change_from_the_perfect_film_eV": -0.22, "shift_with_the_hole_eV": {"r²SCAN": -0.89, "LAK": -0.94, "HSE06": -0.97}}, {"line": "In 3d of atom 20", "is": "a metal with a share of the trapped electrons", "neighbours": "O at 2.08, 2.26, 2.28, 2.37 and 2.38 Å; nearest metal Ga at 2.72 Å", "from_the_defect_Å": 1.91, "in_the_perfect_film": "O at 2.05, 2.17, 2.18, 2.21, 2.23 and 2.46 Å; nearest metal Zn at 3.11 Å", "moved_from_there_Å": 0.35, "s_electrons_gained_in_r²SCAN": 0.09, "initial-state_shift_in_r²SCAN_eV": 0.1, "of_which_the_change_from_the_perfect_film_eV": -0.04, "shift_with_the_hole_eV": {"r²SCAN": -0.37, "LAK": -0.37, "HSE06": -0.46}}], "other_atoms_within_4_Å": {"columns": "the atom (and its neighbours), its distance from the defect in Å, its initial-state shift in r²SCAN, and the change in that from the perfect film, in eV", "rows": ["Ga 31 (4 O, was 5 O) 2.42 0.62 0.25", "O 151 (InGa2) 2.53 0.03 -0.06", "O 91 (In4) 2.54 0.21 0.15", "In 14 (5 O, was 6 O) 2.61 0.08 0.17", "O 125 (InGa2Zn) 2.65 0.91 0.06", "O 114 (InGa2) 2.85 0.34 0.18", "O 154 (InGa2, was InGa2Zn) 3.14 -0.61 -0.19", "O 85 (InGa2) 3.24 -0.27 -0.27", "O 156 (Ga2Zn) 3.30 -0.62 -0.27", "O 120 (InGaZn) 3.32 0.04 0.08", "Ga 38 (4 O) 3.36 -0.15 -0.04", "O 158 (In2Zn) 3.62 -0.49 -0.35", "Ga 30 (4 O) 3.69 0.07 -0.01", "In 1 (5 O) 3.81 0.00 0.04", "O 113 (In2Ga) 3.94 -0.29 -0.18"]}, "initial-state_shifts_in_r²SCAN_of_the_cell's_95_O": {"mean_change_from_the_perfect_film_of_the_11_within_4_Å_eV": -0.03, "greatest_eV": {"here": 0.91, "at_the_same_sites_in_the_perfect_film": 0.86}, "number_over_+0.8_eV": {"here": 1, "at_the_same_sites_in_the_perfect_film": 1}}, "mean_seconds_for_one_hole_on_16_vCPUs,_with_the_last_two_starting_from_r²SCAN's_orbitals": {"the start in PBEsol": 316, "r²SCAN": 573, "LAK": 701, "HSE06": 3388}, "run_times": ["r²SCAN ground state, with core levels and field gradients, in VASP, 2 runs (167 to 168 atoms): 806 to 847 s each on 16 vCPUs (Intel Xeon).", "single points with a core hole in r²SCAN, then LAK, then HSE06, in VASP, 3 runs (167 atoms): 2,967 to 8,577 s each on 16 vCPUs (AMD EPYC, Intel Xeon).", "LAK ground state, with core levels and field gradients, in VASP (167 atoms): 769 s on 16 vCPUs (Intel Xeon).", "HSE06 ground state, with core levels and field gradients, in VASP (167 atoms): 3,199 s on 16 vCPUs (AMD EPYC)."]}